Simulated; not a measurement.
{"formula": "SrB4O6F2", "space_group": "P-1", "property": "relaxed structure and formation energy", "method": {"name": "r²SCAN", "program": "dft", "known_error": "On oxides and halides in our tests, it missed measured formation enthalpies by 0.07 eV per atom and volumes by 1% on average. Its competing phases and elements may have used any of our builds. Put on one zero, their energies agreed within 0.13 meV per atom in nine of ten, but about one magnetic run in fifty ended in another state."}, "notes": ["The hull is built from a list of measured and predicted phases of these elements, in the same method. Most of those were relaxed by a learned potential and then loosely by DFT, which in a few left the potential's cell as it was.", "A label such as B1 counts that element's sites, in the structure's order.", "Our list of phases has no other structure of this formula, so none was compared.", "The gap in r²SCAN is typically 20 to 30% too narrow, by our tests."], "structure": {"cell": {"a": 6.485, "b": 6.56, "c": 9.236, "alpha": 68.4, "beta": 77.26, "gamma": 60.6}, "sites": [["Sr", "2i", 0.2064, 0.1218, 0.2667], ["B", "2i", 0.1245, 0.2281, 0.7298], ["B", "2i", 0.3178, 0.5959, 0.2801], ["B", "2i", 0.2897, 0.4318, 0.8282], ["B", "2i", 0.3492, 0.8073, 0.6997], ["O", "2i", 0.0837, 0.762, 0.2966], ["O", "2i", 0.1142, 0.4238, 0.7556], ["O", "2i", 0.2243, 0.6831, 0.8093], ["O", "2i", 0.3286, 0.0196, 0.7294], ["O", "2i", 0.3937, 0.3515, 0.3146], ["O", "2i", 0.4688, 0.6987, 0.2307], ["F", "2i", 0.2545, 0.892, 0.5452], ["F", "2i", 0.279, 0.3021, -0.008]], "relaxed_in": "r²SCAN", "before_relaxation": {"source": "a calculated one from the Open Quantum Materials Database", "space_group": "P-1", "cell": {"a": 6.38, "b": 6.478, "c": 8.714, "alpha": 69.51, "beta": 77.12, "gamma": 61.22}, "sites": [["Sr", "2i", 0.1799, 0.1167, 0.2755], ["B", "2i", 0.1413, 0.2383, 0.7207], ["B", "2i", 0.3007, 0.5886, 0.2902], ["B", "2i", 0.3068, 0.4308, 0.8364], ["B", "2i", 0.3641, 0.8037, 0.7098], ["O", "2i", 0.0646, 0.7499, 0.3183], ["O", "2i", 0.1292, 0.4377, 0.7489], ["O", "2i", 0.2476, 0.6761, 0.8363], ["O", "2i", 0.3445, 0.024, 0.7309], ["O", "2i", 0.3782, 0.3432, 0.3239], ["O", "2i", 0.4498, 0.6974, 0.2304], ["F", "2i", 0.2477, 0.8687, 0.5552], ["F", "2i", 0.2908, 0.286, 0.0031]]}}, "values": {"formation_energy_eV_per_atom": -2.958, "energy_above_hull_meV_per_atom": 4, "cohesive_energy_eV_per_atom": 6.45, "band_gap_eV": 6.56, "gap_is_direct": false, "least_direct_gap_eV": 6.6, "density_g_per_cm3": 2.77, "volume_Å3_per_atom": 12.23, "magnetic_order": "none", "dimensions_of_bonding": 3, "is_polar": false, "nearest_neighbours_Å": {"B–O": 1.35, "B–F": 1.44, "Sr–F": 2.42}, "neighbours": {"Sr": "2 F at 2.42 and 2.45 Å and 6 O at 2.54 to 2.75 Å [distorted SrF₂O₆ hexagonal bipyramid; 1 more F at 3.13 Å]", "B1 and B2": "3 O at 1.35 to 1.39 Å", "B3 and B4": "3 O at 1.42 to 1.48 Å and 1 F at 1.44 to 1.48 Å", "O1, O2, O3, O4, O5 and O6": "2 B at 1.35 to 1.48 Å (118 to 131° apart) and 1 Sr at 2.54 to 2.75 Å", "F1 and F2": "1 B at 1.44 to 1.48 Å and 1 Sr at 2.42 to 2.45 Å"}, "lowest_mixture_of_other_formulas": [{"formula": "SrB5O7F3", "space_group": "Cmc2_1", "share_of_atoms": 0.703, "formation_energy_eV_per_atom": -2.954, "structure_is_from": "OQMD"}, {"formula": "SrB4O7", "space_group": "Pmn2_1", "share_of_atoms": 0.264, "formation_energy_eV_per_atom": -2.823, "structure_is_from": "the Materials Project"}, {"formula": "SrF2", "space_group": "Fm-3m", "share_of_atoms": 0.033, "formation_energy_eV_per_atom": -4.24, "structure_is_from": "the Materials Project"}], "energy_above_that_mixture_meV_per_atom": 4}, "notes_on_the_results": {"notes": ["DFT reaches this structure both by itself and after a learned potential has taken the relaxation's first steps. No distortion of lower symmetry was looked for, except any that an order of spins or orbitals brings, so the crystal may be unstable against one.", "Through its 6 O and 2 F, Sr shares edges with 3 B, and corners with 8 B. Through its 3 O, B1 shares corners with 3 Sr and 3 B (B–O–B 125 to 131°). Through its 3 O, B2 shares an edge with 1 Sr, and corners with 1 Sr and 3 B (B–O–B 118 to 131°). Through their 3 O and 1 F, B3 and B4 each share an edge with 1 Sr, and corners with 2 Sr and 3 B (B–O–B 118 to 128°).", "The formation energy is relative to fcc Sr (ferromagnetic in r²SCAN, unlike the real metal; the moments lower that metal by about 8 meV per Sr atom), α-rhombohedral B, O₂ molecules and F₂ molecules.", "The relaxed crystal is itself among the listed phases, one from OQMD.", "No moments survive from a start with parallel spins.", "The band gap is indirect, from a point near k = (0.28, 0.42, 0.18) to Γ. The least direct gap lies at Γ. Here k is in the reciprocal axes of the conventional cell."]}, "run_times": {"relaxation_and_ground_state": ["The learned potential PET-MAD, first guess at the structure, which DFT may not use (26 atoms): 14 s on 4 vCPUs (AMD EPYC).", "r²SCAN single point, 3 runs (26 atoms): from 10 s (32 k-points, spin-polarised) to 17 s (144 k-points) on 16 vCPUs (AMD EPYC), summing to 42 s.", "r²SCAN relaxation, 2 runs (26 atoms): 9 s (18 k-points, 7 steps) and 17 s (32 k-points, 9 steps) on 16 vCPUs (AMD EPYC).", "r²SCAN single point with band energies, 2 runs (26 atoms, 32 k-points): 9 s (bands at 22 k-points) and 19 s (bands at 145 k-points) on 16 vCPUs (AMD EPYC).", "Together these used 27 vCPU-minutes."]}}